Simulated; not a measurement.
{"formula": "AgIn2", "space_group": "Cmmm", "property": "orbital make-up of the electronic states", "method": {"name": "r²SCAN, with Löwdin's projections of the states", "program": "our DFT code", "known_error": "In our tests on 61 crystals, our DFT code and VASP agreed within 0.05 eV on a centre and 1 point on a share nine times in ten, but another choice of orbitals often changes a share by 10 to 60% of itself, and typically moves a centre by 0.1 eV, or by 0.3 for an early metal's d and 0.7 for a metal's p."}, "notes": ["Our DFT code projects the states on free atoms' orbitals, made orthogonal by Löwdin's method, and our own script averages over energy, so counts and shares are approximate.", "A shell's centre is the mean energy of the middle 80% of its filled states, over all its element's atoms, and its marks are the means around their 10% and 90% points. Its count includes its share of the bonds, so a formally empty shell has one too.", "Energies are from the Fermi level, and states are counted down to −12 eV, or −17 for In 5s and In 5p. A shell may have gaps between its marks, so its centre is a mean and needn't be a level. Weight in a distant band can pull a mark far out, and the centre too.", "Densities of states are of both spins, and are converged to about 5%, except beside narrow peaks and in dips. Those at the Fermi level are averaged over about 0.1 eV, so beside a steep edge they take in its tail.", "The rest of the states lies in shells that aren't named, such as most elements' outer s, or in no orbital, as between the atoms. Most metals' empty p shells aren't projected on, so their neighbours' counts and shares take in part of that weight.", "These states are calculated without spin–orbit coupling, which would split In 5p."], "caution": "The crystal's structure or ground state is in some doubt; see the notes after the results.", "structure": {"cell": {"a": 3.294, "b": 13.131, "c": 3.117}, "sites": [["Ag", "2a", 0, 0, 0], ["In", "4j", 0, 0.3508, 0.5]], "relaxed_in": "r²SCAN", "starting_structure": "a calculated one from the Alexandria database"}, "values": {"filled_shells": {"Ag 4d": {"electrons_per_atom": 9.8, "centre_eV": -5.29, "lower_mark_eV": -6.2, "upper_mark_eV": -4.3}, "In 5s": {"electrons_per_atom": 1.2, "centre_eV": -5.29, "lower_mark_eV": -8.6, "upper_mark_eV": -1.2}, "In 5p": {"electrons_per_atom": 2.0, "centre_eV": -3.45, "lower_mark_eV": -7.5, "upper_mark_eV": -0.6}}, "states_at_the_fermi_level_per_eV_per_atom": 0.35, "mean_states_per_eV_per_atom_in_ranges_from_the_fermi_level": {"−1.5 to 0 eV": 0.36, "−0.3 to 0 eV": 0.34, "0 to 0.3 eV": 0.36, "0 to 1.5 eV": 0.34}, "shares_at_the_fermi_level_percent": {"In 5p": 67, "In 5s": 19, "Ag 4d": 5, "the rest": 9}, "states_at_the_fermi_level_per_eV_per_atom_of_its_element": {"Ag 4d": 0.051, "In 5s": 0.099, "In 5p": 0.35}}, "ground_state": {"method": "r²SCAN", "program": "our DFT code", "energy_above_hull_meV_per_atom": 34, "magnetic_order": "none"}, "notes_on_the_results": {"notes": ["Within 1.5 eV of the Fermi level the density of states, per eV and atom and averaged over about 0.1 eV, is highest (0.41) at the lower end of that range. Within 1.5 eV of the Fermi level it is lowest (0.32) at −0.35 eV.", "The remaining notes are on the crystal's structure and ground state.", "The crystal's relaxation began in space group C2/m with 3 atoms in the primitive cell, and ended within 0.03 Å of the higher symmetry of space group Cmmm.", "The crystal lies 34 meV per atom above another structure of this formula, one built by analogy with a form of AuIn₂, in space group Fm-3m.", "Another structure of this formula, a measured one (COD 1509415) in space group I4/mcm, lies 15 meV per atom below the crystal."]}, "run_times": {"this_property": ["Our DFT code, r²SCAN single point with density of states (3 atoms, 11×11×11 k-mesh, 21×21×21 k-mesh for the density of states): 18 s on 16 vCPUs (AMD EPYC)."]}}